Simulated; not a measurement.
{"formula": "SrRhCd2", "space_group": "Cmcm", "property": "orbital make-up of the electronic states", "method": {"name": "r²SCAN, with Löwdin's projections of the states", "program": "our DFT code", "known_error": "In our tests on 61 crystals, our DFT code and VASP agreed within 0.05 eV on a centre and 1 point on a share nine times in ten, but another choice of orbitals often changes a share by 10 to 60% of itself, and typically moves a centre by 0.1 eV, or by 0.3 for an early metal's d and 0.7 for a metal's p."}, "notes": ["Our DFT code projects the states on free atoms' orbitals, made orthogonal by Löwdin's method, and our own script averages over energy, so counts and shares are approximate.", "A shell's centre is the mean energy of the middle 80% of its filled states, over all its element's atoms, and its marks are the means around their 10% and 90% points. Its count includes its share of the bonds, so a formally empty shell has one too.", "In our tests against measurement (in arXiv:1505.05245 and arXiv:2007.11150), r²SCAN put the d states of Zn and Cd 1.6 to 3.2 eV too high.", "Energies are from the Fermi level, and states are counted down to −12 eV, or −17 for Cd 4d. A shell may have gaps between its marks, so its centre is a mean and needn't be a level. Weight in a distant band can pull a mark far out, and the centre too.", "Densities of states are of both spins, and are converged to about 5%, except beside narrow peaks and in dips. Those at the Fermi level are averaged over about 0.1 eV, so beside a steep edge they take in its tail.", "The empty d shell of Sr is projected on for the shares, and not for the counts.", "The d shell of Sr is wide enough to take in part of the neighbours' states, so its weight at the Fermi level can be too high."], "caution": "Some of these results are doubtful; see the notes after them.", "structure": {"cell": {"a": 4.426, "b": 10.741, "c": 7.961}, "sites": [["Sr", "4c", 0, 0.0595, 0.25], ["Rh", "4c", 0, 0.7769, 0.25], ["Cd", "8f", 0, 0.3447, 0.0578]], "relaxed_in": "r²SCAN", "starting_structure": "a calculated one, made by putting other elements into a structure from the Materials Project or the Crystallography Open Database and relaxing it with the learned potential PET-OMat"}, "values": {"filled_shells": {"Rh 4d": {"electrons_per_atom": 9.0, "centre_eV": -1.66, "lower_mark_eV": -2.8, "upper_mark_eV": -0.9}, "Cd 4d": {"electrons_per_atom": 10.0, "centre_eV": -8.9, "lower_mark_eV": -9.2, "upper_mark_eV": -8.6}}, "states_at_the_fermi_level_per_eV_per_atom": 0.47, "mean_states_per_eV_per_atom_in_ranges_from_the_fermi_level": {"−1.5 to 0 eV": 0.89, "−0.3 to 0 eV": 0.52, "0 to 0.3 eV": 0.45, "0 to 1.5 eV": 0.48}, "shares_at_the_fermi_level_percent": {"Rh 4d": 31, "Sr 4d": 25, "Cd 4d": 1, "the rest": 43}, "states_at_the_fermi_level_per_eV_per_atom_of_its_element": {"Sr 4d": 0.46, "Rh 4d": 0.58, "Cd 4d": 0.01}}, "ground_state": {"method": "r²SCAN", "program": "our DFT code", "energy_above_hull_meV_per_atom": 23, "magnetic_order": "none"}, "notes_on_the_results": {"notes": ["Within 1.5 eV of the Fermi level the density of states, per eV and atom and averaged over about 0.1 eV, is highest (2.46) at the lower end of that range. Within 1.5 eV of the Fermi level it is lowest (0.45) at +1.25 eV.", "The rest of the states lies in shells that aren't named, such as most elements' outer s, or in no orbital, as between the atoms. At the Fermi level it is so large that the named shells are a poor description. Most metals' empty p shells aren't projected on, so their neighbours' counts and shares take in part of that weight.", "The remaining notes are on the crystal's structure and ground state.", "The crystal lies 23 meV per atom above another structure of this formula, one built by analogy with a form of CaPdCd₂, in space group Pnma."]}, "run_times": {"this_property": ["Our DFT code, r²SCAN single point with density of states, 2 runs (8 atoms, 405 k-points, 2,304-point k-mesh for the density of states): 37 to 56 s each on 16 vCPUs (Intel Xeon).", "Of these, the runs added for the analysis of the shells (methods run: r²SCAN) used 9.9 vCPU-minutes.", "Of these, the runs added for the analysis of the Fermi level (methods run: r²SCAN) used 15 vCPU-minutes.", "A calculation may also rest on runs that weren't added for it."]}}